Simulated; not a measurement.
{"formula": "C16H11CdIN2O", "space_group": "P-1", "property": "effective masses", "method": {"name": "r²SCAN+rVV10 without spin–orbit coupling or phonons, as the bare bands' conductivity masses, averaged over each edge's carriers at 300 K", "program": "The DFT code and BoltzTraP2 26.3.1", "known_error": "We have no test on bands as narrow as its holes', whose masses depend strongly on the functional, and whose real carriers often hop as small polarons, while in our tests the electrons' masses of 12 semiconductors were 8% off HSE06's."}, "notes": ["A carrier's mass is the harmonic mean over directions.", "The distance to the next band is the least at one k-point, among the states within 0.1 eV of the edge.", "Coordinates of k are in the reciprocal axes of the conventional cell.", "The remaining notes are on the crystal's structure and ground state.", "The gap in r²SCAN+rVV10 is typically 20 to 30% too narrow, by our tests."], "values": {"electron_mass_mₑ": 2.4, "electron_masses_by_direction_mₑ": {"at 15° from [1−11]": 0.91, "at 12° from [1−1−1]": 8.6, "at 14° from [110]": 36}, "electron_density_of_states_mass_mₑ": 4.1, "effective_density_of_conduction_states_at_300_K_per_cm3": 2.1e+20, "conduction_bottom_at": "zone-boundary point k = (0, 0.5, 0)", "distance_to_the_next_conduction_band_eV": 0.05, "hole_mass_mₑ": 5.9, "hole_masses_by_direction_mₑ": {"at 16° from [1−11]": 3.0, "at 23° from [1−1−1]": 10, "at 19° from [110]": 13}, "hole_density_of_states_mass_mₑ": 6.4, "effective_density_of_valence_states_at_300_K_per_cm3": 4.1e+20, "valence_top_at": "near k = (−0.38, 0.27, 0.07)", "distance_to_the_next_valence_band_eV": 0.03}, "structure": {"cell": {"a": 8.531, "b": 9.004, "c": 10.183, "alpha": 78.18, "beta": 77.79, "gamma": 76.69}, "sites": [["N", "2i", 0.0698, 0.1855, 0.231], ["N", "2i", 0.2849, 0.7044, 0.8392], ["H", "2i", 0.0077, 0.1056, 0.0765], ["H", "2i", 0.092, 0.826, 0.1739], ["H", "2i", 0.1401, 0.2451, 0.3919], ["H", "2i", 0.2035, 0.7583, 0.387], ["H", "2i", 0.2563, 0.4483, 0.2716], ["H", "2i", 0.2504, 0.7341, 0.5907], ["H", "2i", 0.2817, 0.0737, 0.5559], ["H", "2i", 0.4122, 0.0706, 0.096], ["H", "2i", 0.4103, 0.237, 0.8611], ["H", "2i", 0.4708, 0.5665, 0.3132], ["H", "2i", 0.4864, 0.9898, 0.6848], ["Cd", "2i", 0.0852, 0.5688, 0.8281], ["C", "2i", 0.0591, 0.0709, 0.1695], ["C", "2i", 0.1057, 0.9165, 0.2235], ["C", "2i", 0.1345, 0.1492, 0.3443], ["C", "2i", 0.1691, 0.8789, 0.3433], ["C", "2i", 0.189, -0.0031, 0.4051], ["C", "2i", 0.2563, 0.5658, 0.0667], ["C", "2i", 0.2581, 0.9713, 0.5285], ["C", "2i", 0.2831, 0.8352, 0.6126], ["C", "2i", 0.3101, 0.5305, 0.1914], ["C", "2i", 0.3303, 0.6757, 0.9627], ["C", "2i", 0.34, 0.8126, 0.7415], ["C", "2i", 0.4309, 0.5994, 0.215], ["C", "2i", 0.4465, 0.7509, 0.9908], ["C", "2i", 0.4463, 0.9003, 0.7648], ["C", "2i", 0.4982, 0.7091, 0.1181], ["C", "2i", 0.4987, 0.133, 0.1134], ["O", "2i", 0.1425, 0.5054, 0.0405], ["I", "2i", 0.1874, 0.398, 0.6221]], "relaxed_in": "r²SCAN+rVV10", "starting_structure": "a measured one from the Crystallography Open Database"}, "ground_state": {"method": "r²SCAN+rVV10", "program": "dft", "energy_above_hull_meV_per_atom": 195, "magnetic_order": "none"}, "notes_on_the_results": {"notes": ["The remaining notes are on the crystal's structure and ground state.", "Its volume ends 5% smaller than in the measured structure from which it began. The calculation leaves out thermal and zero-point expansion."]}, "run_times": {"this_property": ["r²SCAN+rVV10 single point with band energies, 6 runs (64 atoms, 18 k-points): from 15 s (bands at 1 k-point) to 2.0 min (bands at 320 k-points) on 16 vCPUs (AMD EPYC), summing to 6.0 min.", "BoltzTraP2, band interpolation and Boltzmann transport (64 atoms, 4 bands, 558 irreducible k-points): 3 s on 4 vCPUs (AMD EPYC).", "Together these used 97 vCPU-minutes."]}}